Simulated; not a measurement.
{"formula": "LaWC2", "space_group": "Pnma", "property": "relaxed structure and formation energy", "method": {"name": "r²SCAN", "program": "our DFT code", "known_error": "On alloys and other crystals with few anions or none in our tests, it missed measured formation enthalpies by 0.05 eV per atom and volumes by 1.5% on average. Its competing phases and elements may have used any of our builds. Put on one zero, their energies agreed within 0.13 meV per atom in nine of ten, but about one magnetic run in fifty ended in another state."}, "notes": ["A learned potential took the relaxation's first steps, and DFT finished it. No distortion of lower symmetry was looked for, except any that an order of spins or orbitals brings, so the crystal may be unstable against one.", "The values with spin–orbit coupling rest on a further run, with no atom moved. All the others leave it out. In our tests on six compounds, our DFT code and VASP differed by 0.01 eV per atom on average in the coupling's effect on the formation energy.", "The hull is built from a list of measured and predicted phases of these elements, in the same method. Most of those were relaxed by a learned potential and then loosely by DFT, which in a few left the potential's cell as it was.", "In our tests the cohesive energies of 22 transition metals missed by 0.4 eV per atom on average, and a compound carries its elements' errors in proportion.", "The states at the Fermi level are averaged over about 0.1 eV.", "A label such as C1 counts that element's sites, in the structure's order.", "The formation energy is relative to double hcp La, bcc W and graphite.", "Our list of phases has no other structure of this formula, so none was compared."], "structure": {"cell": {"a": 5.896, "b": 3.805, "c": 10.687}, "sites": [["La", "4c", 0.0812, 0.25, 0.1442], ["W", "4c", 0.4291, 0.25, 0.8996], ["C", "4c", 0.1394, 0.25, 0.7412], ["C", "4c", 0.1783, 0.25, 0.4535]], "relaxed_in": "r²SCAN", "before_relaxation": {"source": "a guess, made by putting other elements into another crystal's structure, and relaxing or resizing it with learned potentials", "space_group": "Pnma", "cell": {"a": 5.891, "b": 3.759, "c": 10.586}, "sites": [["La", "4c", 0.0862, 0.25, 0.1393], ["W", "4c", 0.4228, 0.25, 0.8928], ["C", "4c", 0.1484, 0.25, 0.7451], ["C", "4c", 0.1771, 0.25, 0.4553]]}}, "values": {"formation_energy_eV_per_atom": -0.198, "energy_above_hull_meV_per_atom": 65, "cohesive_energy_eV_per_atom": 6.98, "band_gap_eV": 0.0, "states_at_fermi_level_per_eV_per_atom": 0.29, "unenhanced_sommerfeld_coefficient_mJ_per_K2_per_mol_of_atoms": 0.68, "density_g_per_cm3": 9.61, "volume_Å3_per_atom": 14.98, "magnetic_order": "none", "formation_energy_with_spin_orbit_eV_per_atom": -0.185, "band_gap_with_spin_orbit_eV": 0.0, "states_at_fermi_level_with_spin_orbit_per_eV_per_atom": 0.29, "dimensions_of_bonding": 3, "is_polar": false, "nearest_neighbours_Å": {"W–C": 1.95, "La–C": 2.59}, "neighbours": {"La": "8 C (5 at 2.59 to 2.72 and 3 at 3.13 to 3.35 Å), 7 W at 3.32 to 3.59 Å and 6 La (2 at 3.72, 2 at 3.75 and 2 at 3.81 Å) [1 more C at 3.67 Å]", "W": "5 C at 1.95 to 2.40 Å, 2 W at 2.99 Å and 7 La at 3.32 to 3.59 Å [WC₅ trigonal bipyramid]", "C1": "2 W at 1.95 and 2.40 Å and 4 La (2 at 2.61 and 2 at 2.72 Å)", "C2": "3 W (2 at 2.09 and 1 at 2.15 Å) and 3 La (1 at 2.59 and 2 at 3.13 Å)"}, "lowest_mixture_of_other_formulas": [{"formula": "La2W2C3", "space_group": "P2_1/c", "share_of_atoms": 0.583, "formation_energy_eV_per_atom": -0.262, "structure_is_by_analogy": true}, {"formula": "LaC2", "space_group": "I4/mmm", "share_of_atoms": 0.25, "formation_energy_eV_per_atom": -0.322, "structure_is_from": "the Materials Project"}, {"formula": "WC", "space_group": "P-6m2", "share_of_atoms": 0.167, "formation_energy_eV_per_atom": -0.177, "structure_is_from": "the Materials Project"}], "energy_above_that_mixture_meV_per_atom": 65}, "notes_on_the_results": {"notes": ["Through its 8 C, La shares faces with 4 La and 2 W, edges with 2 La and 5 W, and corners with 8 La and 4 W. Through its 5 C, W shares faces with 2 La, edges with 5 La and 2 W, and corners with 4 La and 4 W (W–C–W 132 to 174°).", "The relaxed crystal is itself among the listed phases, one built by analogy with a form of GdWC₂.", "No lower state came from starting with parallel spins.", "Its electrons could fill whole bands, but these overlap the next by at least 0.99 eV."]}, "run_times": {"relaxation_and_ground_state": ["The learned potential PET-MAD, first guess at the structure, which DFT may not use (16 atoms): 17 s on 4 vCPUs (AMD EPYC).", "Our DFT code, r²SCAN single point, 2 runs (16 atoms): 12 s (140 k-points, light settings) and 19 s (40 k-points, spin-polarised) on 4 vCPUs (AMD EPYC).", "Our DFT code, r²SCAN single point, 3 runs (16 atoms): from 7 s to 13 s (both of those: 140 k-points, spin-polarised, light settings) on 16 vCPUs (AMD EPYC), summing to 31 s.", "Our DFT code, r²SCAN relaxation (16 atoms, 160 k-points, 8 steps): 18 s on 16 vCPUs (AMD EPYC).", "Our DFT code, r²SCAN single point with band energies (16 atoms, 192 k-points, bands at 195 k-points): 12 s on 16 vCPUs (AMD EPYC).", "Our DFT code, r²SCAN single point with density of states (16 atoms, 96 k-points, 768-point k-mesh for the density of states): 13 s on 16 vCPUs (AMD EPYC).", "Our DFT code, r²SCAN+SOC single point with density of states (16 atoms, 96 k-points, 768-point k-mesh for the density of states): 30 s on 16 vCPUs (AMD EPYC).", "Together these used 31 vCPU-minutes."]}}